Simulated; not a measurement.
{"formula": "HfCoGa", "space_group": "P-62m", "property": "Bader charges", "method": {"name": "r²SCAN, with Bader's analysis of the density", "program": "our DFT code", "known_error": "In our tests on over 100 crystals, our DFT code's and VASP's mean charges of an element differed by 0.01 e in the median, and by about 0.3 e at most, in perchlorates, where our DFT code's match a calculation with all the electrons."}, "notes": ["Sites are numbered by element in the order of the structure's list, and are given only where an element's atoms differ by 0.05 e or more.", "A Bader charge is not an oxidation state: in a salt it's usually smaller, and in an alloy it also counts how the atoms share the space.", "Our own script averages the atoms' charges, and gives any maximum of the density on a bond between two like atoms of a non-metal or metalloid to those atoms.", "Electrons between the atoms, as in an electride, count as an atom's unless the density has a maximum there.", "The values leave out spin–orbit coupling.", "The remaining notes are on the crystal's structure and ground state.", "r²SCAN can give a metal moments that are too large, or that the real one lacks, and can choose the wrong order."], "caution": "The crystal's structure or ground state is in some doubt; see the notes after the results.", "structure": {"cell": {"a": 6.967, "c": 3.229}, "sites": [["Hf", "3f", 0.398, 0, 0], ["Co", "1a", 0, 0, 0], ["Co", "2d", "1/3", "2/3", 0.5], ["Ga", "3g", 0.7329, 0, 0.5]], "relaxed_in": "r²SCAN", "starting_structure": "a calculated one from the Materials Project"}, "values": {"mean_charges_e": {"Hf": 1.52, "Co": -1.14, "Ga": -0.38}, "charges_of_unlike_sites_e": {"Co1": -0.84, "Co2": -1.29}, "mean_basin_volumes_Å3": {"Hf": 13.6, "Co": 15.9, "Ga": 15.7}}, "ground_state": {"method": "r²SCAN", "program": "our DFT code", "energy_above_hull_meV_per_atom": 0, "magnetic_order": "ferrimagnetic", "kind_of_order_is_decided_in_this_method": false}, "notes_on_the_results": {"notes": ["The remaining notes are on the crystal's structure and ground state.", "The magnetic order is undecided, since most of the net moment is that of Co spins, alone or in chains or layers, on which the other spins' couplings largely cancel, and no order was obtained that differs only in that these alternate."]}, "run_times": {"this_property": ["Our DFT code, r²SCAN single point with Bader charges (9 atoms, 720 k-points, spin-polarised): 43 s on 16 vCPUs (AMD EPYC)."]}}